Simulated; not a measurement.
{"formula": "Y8GeSe3S3", "space_group": "R-3m", "property": "electric field gradients and quadrupole couplings", "method": {"name": "r²SCAN", "program": "dft", "known_error": "In our tests on 74 crystals, 83 quadrupole couplings of various elements lay typically 10% from the measured ones, and within 25% four times in five, though small ones can be far off."}, "notes": ["The gradients are for atoms at rest. Vzz is the tensor's principal value of largest size. A coupling is the size of eQVzz/h, for the isotope's tabulated quadrupole moment Q (Stone, IAEA, INDC(NDS)-0833, 2021). A site's number counts its element's sites in the structure's order."], "caution": "Some of these results are doubtful; see the notes after them.", "structure": {"cell": {"a": 7.961, "c": 19.763}, "sites": [["Y", "6c", 0, 0, 0.2575], ["Y", "18h", 0.1642, 0.8358, 0.5878], ["Ge", "3a", 0, 0, 0], ["Se", "9d", 0.5, 0, 0.5], ["S", "9e", 0.5, 0, 0]], "relaxed_in": "r²SCAN", "starting_structure": "a calculated one from the Alexandria database"}, "values": {"sites": {"Y1": {"Vzz_1e21_V_per_m2": -0.35, "asymmetry": 0.0}, "Y2": {"Vzz_1e21_V_per_m2": -2.73, "asymmetry": 0.11}, "Ge": {"Vzz_1e21_V_per_m2": -0.11, "asymmetry": 0.0, "isotope": "73Ge", "quadrupole_coupling_size_MHz": 0.535, "highest_NQR_line_MHz": 0.089}, "Se": {"Vzz_1e21_V_per_m2": -3.78, "asymmetry": 0.38}, "S": {"Vzz_1e21_V_per_m2": -1.13, "asymmetry": 0.49, "Vzz_axis": "at right angles to c", "isotope": "33S", "quadrupole_coupling_size_MHz": 1.9, "highest_NQR_line_MHz": 0.99}}}, "ground_state": {"method": "r²SCAN", "program": "dft", "energy_above_hull_meV_per_atom": 16, "magnetic_order": "none"}, "notes_on_the_results": {"notes": ["By Löwdin's projections, S's p orbital along the axis of Vzz holds 1.57 electrons, and the two across it 1.56 each on average. These counts move charge from anions to cations, so they compare only between sites with like neighbours, and to about 0.03 electron. In our tests an imbalance of under 0.2 electron followed the gradient poorly.", "At Y1, Y2, Ge and Se, a coarser mesh of k-points may change the gradient by up to a quarter, or by 0.04 × 10²¹ V/m² where it is small."]}, "run_times": {"this_property": ["r²SCAN single point with electric field gradients, 2 runs (15 atoms): 16 s (8×8×8 k-mesh) and 17 s (320 k-points) on 16 vCPUs (AMD EPYC).", "r²SCAN single point (15 atoms, 320 k-points): 15 s on 16 vCPUs (AMD EPYC).", "Together these used 13 vCPU-minutes."]}}